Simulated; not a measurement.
{"molecule": "IrMe(CO)", "what": "The cross section and rate for the ionisation of carbonyl(methyl)iridium by electrons, with its polarisability, in the gas", "formula": "C2H3IrO", "ligands": {"Me": "methyl", "CO": "carbonyl"}, "about": "Each species is calculated as one molecule in vacuum, in its lowest form found. Molecules are chosen to fill series, and some have never been made.", "series": ["The ions of MMe(CO), in the gas", "The ions of Ir(CO)X, in the gas", "The ions of IrMe(CO)ₙ, in the gas"], "method": {"structure": "The lowest form found of the neutral, a singlet, from starts that the learned potential OrbMol-v2 proposed. It was relaxed in ωB97X-D3(BJ), in PySCF.", "cross_section": "The binary-encounter-Bethe (BEB) model of Kim and Rudd (Phys. Rev. A 50, 3954), a formula with no fitted constant, on the binding and kinetic energies of Hartree–Fock orbitals from PySCF 2.15.1. Those are in def2-TZVP. The level with the largest share (99%) of the orbital that ωB97X-D3(BJ)'s ion lacks is moved to ωB97M-V's vertical ionisation energy, as is any that lies above that, and the others keep Hartree–Fock's energies, which are often too deep. The rates depend strongly on those levels, so they're rougher than the peak. It's the total over all the ions that a collision gives, but leaves out excitation followed by autoionisation. Orbitals of like energies are listed together. Atoms beyond Ne have that basis uncontracted, and SBKJC core potentials, after Huo and Kim (Chem. Phys. Lett. 319, 576). Ionisation from those cores is left out.", "on_G₀W₀'s_levels": "The same sum, on ωB97X-D3(BJ)'s orbitals in that basis, with their binding energies from PySCF's G₀W₀ (density-fitted, by analytic continuation), and with no level moved. Each estimates a band of the photoelectron spectrum, without spin–orbit coupling, though beyond about 20 eV a real band often breaks up into satellites. Levels that DFT puts deeper than 40 eV only keep DFT's energies, and are marked so. A level's make-up is Löwdin's, in the free atoms' orbitals.", "dipole_and_polarisability": "ωB97M-V without its VV10 term, in PySCF, with all electrons in x2c-TZVPPall and diffuse functions. The polarisability is the electronic part alone, from the dipole in small static fields."}, "checks_against_measurements": ["On 1 measured peak cross section of a transition metal's compound, BEB on Hartree–Fock's levels is off by 0.30 Å² (2.0%), but that is too few to judge. BEB on G₀W₀'s levels is off by 9.7%.", "The rates, and the cross sections away from the peak, aren't checked.", "On 23 measured first photoelectron bands of transition metals' compounds (mostly closed shells), G₀W₀ is off by a mean of 0.25 eV (2.6%) and at most 0.7 eV, which passes the limit of 5% that was set beforehand. Their deeper levels aren't checked.", "On 16 measured polarisabilities (of hydrides, halides, three metallocenes and OsO4), ωB97M-V is off by a mean of 0.31 Å³ (3.6%), which passes the limit of 6% that was set beforehand, as do its trends. It had no case like this one, so this counts as unchecked."], "vertical_ionisation_energy_eV": {"ωB97M-V": 7.89, "PBE0-D3(BJ)": 7.97, "r²SCAN-D4": 8.04, "B2GP-PLYP-D3(BJ)": 8.17, "CCSD(T)": 8.15}, "Hartree–Fock_orbitals_[binding_eV,kinetic_eV,electrons]": [[8.7, 44.2, 2, "moved to the ionisation energy"], [9.8, 56.4, 2], [10.3, 55.1, 2], [10.7, 54.3, 2], [12.1, 38.3, 2], [15.2, 27.0, 2], [15.2, 30.1, 2], [17.0, 49.9, 4], [18.2, 57.2, 2], [21.6, 65.2, 2], [25.0, 33.9, 2], [40.1, 76.9, 2], [65.7, 59.6, 6], [112.9, 45.5, 2], [307.3, 436.0, 4], [561.2, 794.4, 2]], "BEB_cross_section_Å²": {"8 eV": 0.0201, "10 eV": 0.423, "12 eV": 1.23, "15 eV": 2.67, "20 eV": 5.2, "30 eV": 8.85, "50 eV": 11.8, "70 eV": 12.4, "100 eV": 12.2, "200 eV": 9.87, "500 eV": 5.92, "1000 eV": 3.62}, "its_peak": {"eV": 76, "Å²": 12.5}, "BEB_rate_coefficient_for_Maxwellian_electrons_m³_per_s": {"kT = 2 eV": {"value": 6.4e-16, "with_the_methods'_highest_and_lowest_ionisation_energies": [5.7e-16, 6.4e-16]}, "kT = 3 eV": {"value": 3.9e-15, "with_the_methods'_highest_and_lowest_ionisation_energies": [3.7e-15, 3.9e-15]}, "kT = 5 eV": {"value": 2.1e-14, "with_the_methods'_highest_and_lowest_ionisation_energies": [2e-14, 2.1e-14]}, "kT = 10 eV": {"value": 9.4e-14, "with_the_methods'_highest_and_lowest_ionisation_energies": [9.2e-14, 9.4e-14]}}, "on_G₀W₀'s_levels": {"G₀W₀_levels_[binding_eV,kinetic_eV,electrons,make-up]": [[7.8, 44.0, 2, "71% Ir 5d, 25% Ir 6s"], [8.1, 55.8, 2, "93% Ir 5d"], [9.3, 56.3, 2, "79% Ir 5d"], [9.6, 55.5, 2, "72% Ir 5d"], [11.7, 38.9, 2, "53% C 2p, 33% Ir 5d"], [14.3, 27.3, 2, "57% C 2p, 33% H 1s"], [14.4, 32.3, 2, "50% C 2p, 30% H 1s"], [15.3, 48.8, 4, "53% O 2p, 35% C 2p"], [16.0, 61.3, 2, "44% O 2p"], [18.8, 62.8, 2, "31% C 2s, 28% O 2p"], [22.3, 34.9, 2, "52% C 2s, 39% H 1s"], [34.0, 78.0, 2, "57% O 2s"], [58.4, 60.4, 4, "100% Ir 5p", "DFT's"], [59.5, 59.9, 2, "97% Ir 5p", "DFT's"], [101.8, 46.6, 2, "97% Ir 5s", "DFT's"], [281.2, 435.5, 4, "99% C 1s", "DFT's"], [524.4, 793.7, 2, "100% O 1s", "DFT's"]], "BEB_cross_section_Å²": {"8 eV": 0.0331, "10 eV": 0.825, "12 eV": 1.94, "15 eV": 3.65, "20 eV": 6.7, "30 eV": 10.7, "50 eV": 13.8, "70 eV": 14.4, "100 eV": 14.0, "200 eV": 11.2, "500 eV": 6.64, "1000 eV": 4.05}, "its_peak": {"eV": 72, "Å²": 14.4}, "BEB_rate_coefficient_for_Maxwellian_electrons_m³_per_s": {"kT = 2 eV": 9.8e-16, "kT = 3 eV": 5.6e-15, "kT = 5 eV": 2.8e-14, "kT = 10 eV": 1.2e-13}, "agreement": "Its first level, at 7.82 eV, is 4% below ωB97M-V's vertical ionisation energy without its spin–orbit shift. Its peak is 16% above that on Hartree–Fock's levels, and its rate at kT = 3 eV is 43% above theirs."}, "in_ωB97M-V": {"dipole_moment_D": 2.78, "mean_polarisability_Å³": 10.5}, "atoms_in_ωB97X-D3(BJ)_Å": "Ir 0.000 0.000 0.000; C 0.372 1.134 1.588; H 1.008 0.646 2.331; H -0.637 1.271 2.025; H 0.777 2.117 1.336; C 1.672 -0.119 -0.552; O 2.778 -0.166 -0.869", "run_times": ["ωB97X-D3(BJ) relaxations of a neutral species, with its vibrations, and its single points in four functionals and with spin–orbit coupling, and its ions at that structure, its Hartree–Fock orbitals and its dipole in small fields, in PySCF (7 atoms): 973 s on 4 vCPUs (Intel Xeon).", "ωB97X-D3(BJ) single points of a neutral and its cation, with the neutral's Hartree–Fock orbitals and G0W0 levels, in PySCF (7 atoms): 34 s on 4 vCPUs (AMD EPYC)."]}